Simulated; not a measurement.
{"formula": "ScHf4N5", "space_group": "I4/m", "property": "dilute substitutional solute", "of": {"solute": "Al"}, "method": {"name": "r²SCAN supercell, relaxed in a fixed cell and corrected for its strain", "program": "dft", "known_error": "In pure non-magnetic metals, plain r²SCAN missed 22 measured heats of solution by 0.13 eV on average and up to 0.5, 32 changes of volume by 0.6 Å³ and up to 3.8, with transition metals' the worst, and 18 bindings with a vacancy by 0.07 eV and up to 0.2, and all three heats at saturation were 0.3 to 0.7 eV too high; no compound was checked."}, "notes": ["One atom of Al took the place of one of Hf or Sc or N in a supercell of 80 atoms that repeats every 10.1 Å, and the atoms were relaxed in the fixed cell. Each of four unlike sites was calculated.", "An element's sites are numbered in the order in which the structure lists them.", "The values leave out spin–orbit coupling."], "structure": {"cell": {"a": 7.139, "c": 4.519}, "sites": [["Sc", "2a", 0, 0, 0], ["Hf", "8h", 0.201, 0.3974, 0], ["N", "2b", 0, 0, 0.5], ["N", "8h", 0.0987, 0.6992, 0]], "relaxed_in": "r²SCAN", "starting_structure": "a calculated one from the Alexandria database"}, "values": {"replaces": "Hf", "heat_of_solution_from_its_element_eV": 0.07, "chemical_potential_of_the_replaced_atom_for_that_heat_from_its_element_eV": -2.08, "heat_of_solution_at_saturation_eV": 1.58, "change_of_volume_Å3_per_solute_atom": -5.2}, "ground_state": {"method": "r²SCAN", "program": "dft", "energy_above_hull_meV_per_atom": 10, "magnetic_order": "none"}, "notes_on_the_results": {"notes": ["Its heat of solution on Hf is 0.07 eV, counted from fcc Al (space group Fm-3m). That is for the growth of the host that favours the solute most, with a chemical potential, counted from the element at 0 K, of −2.08 eV for Hf, in equilibrium with solid HfN from OQMD and solid Hf₁₁N₁₂ from OQMD. The heat would be 0.15 eV on Sc, 5.18 eV on N2 and 5.33 eV on N1, in the growth that favours each. So those differences needn't be site preferences. The Al prefers the site of Hf to that of Sc by 0.08 eV where the host is grown poorest in Hf or Sc or N. At saturation the heat on Hf is 1.58 eV, with chemical potentials, counted from the elements at 0 K, of −0.32 eV for Al and −0.89 eV for Hf, in equilibrium with solid HfN from OQMD and solid AlN from the Materials Project. That heat depends on how stable solid HfN really is, for which only a predicted structure was used. The higher the heat at saturation, the less dissolves.", "With the Al on Hf, relaxing moves the nearest atoms: 6 N by 0.12 Å inwards on average. The Al stays on the site, and as nearest neighbours has 6 N at 2.12 to 2.15 Å. By the cell's stress and the host's bulk modulus, each atom of Al would shrink the crystal by 5.2 Å³, or 45% of a mean atom's volume. For the fixed cell's strain, 0.02 eV has been taken off its energy there. This state has no moments, and no run started with one on the solute.", "On Sc the Al would change the volume by −4.6 Å³, and has 6 N at 2.12 Å. On N2 it would change the volume by +14.9 Å³, and has 1 Sc at 2.36 Å and 5 Hf at 2.40 to 2.45 Å. On N1 it would change the volume by +15.1 Å³, and has 2 Sc at 2.41 Å and 4 Hf at 2.41 Å.", "No site between the atoms was calculated. Each cell was relaxed again after the Al had been pushed 0.3 Å off its place, so that no symmetry could hold it. That gained no more than 0.02 eV. A lower form may still have been missed. Zero-point motion and the entropy of vibrations are left out."]}, "run_times": {"this_property": ["Choice of a supercell: 2 s on 16 vCPUs (AMD EPYC).", "r²SCAN single point, 11 runs: from 26 s (80 atoms, 16 k-points, spin-polarised) to 4.0 min (80 atoms, 144 k-points) on 16 vCPUs, summing to 17 min.", "r²SCAN relaxation in a fixed cell, 12 runs (80 atoms, 16 k-points): from 23 s to 4.0 min (both of those: 5 steps) on 16 vCPUs, summing to 15 min.", "Together these used 8.3 vCPU-hours.", "Its runs, timed or not, include those on the perfect crystal, but not any shared ones behind its elements' energies and its competing phases."]}}